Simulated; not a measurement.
{"formula": "RbBi3O4Br2", "space_group": "Amm2", "property": "refractive index and optical absorption", "method": {"name": "r²SCAN with spin–orbit coupling, by independent particles, with the shift that would give HSE06's gap without the coupling, and without excitons, local fields or phonons", "program": "dft", "known_error": "In our tests it missed 15 measured gaps of compounds of Tl, Pb or Bi by 0.4 eV on average, mostly too low, and eight refractive indices were 4% too high."}, "notes": ["Each transition is smeared by 0.1 eV, which limits how well an onset is placed.", "The remaining notes are on the crystal's structure and ground state.", "With spin–orbit coupling a gap in r²SCAN is usually too narrow, so it needn't be nearer the real one than the gap without."], "structure": {"cell": {"a": 5.651, "b": 5.632, "c": 13.735}, "sites": [["Rb", "2a", 0, 0, 0], ["Bi", "2a", 0, 0, 0.2846], ["Bi", "2b", 0.5, 0, 0.442], ["Bi", "2b", 0.5, 0, 0.783], ["O", "8f", 0.2628, 0.2373, 0.3617], ["Br", "2a", 0, 0, 0.6454], ["Br", "2b", 0.5, 0, 0.1319]], "relaxed_in": "r²SCAN", "starting_structure": "a calculated one, made by putting other elements into a structure from the Materials Project or the Crystallography Open Database and relaxing it with the learned potential PET-OMat"}, "values": {"refractive_index_at_long_wavelengths": 2.21, "electronic_permittivity": 4.89, "refractive_index_at_589_nm": 2.33, "refractive_index_at_589_nm_by_polarisation": {"along a": 2.39, "along b": 2.4, "along c": 2.18}, "birefringence_at_long_wavelengths": 0.187, "birefringence_at_589_nm": 0.227, "abbe_number": 13, "onset_of_direct_absorption_at_1_per_μm_eV": 3.2, "onset_above_band_gap_eV": 0.33, "onset_of_direct_absorption_at_10_per_μm_eV": 3.49, "direct_absorption_at_589_nm_per_μm": 0, "efficiency_of_an_ideal_solar_cell_0.5_μm_thick_by_direct_absorption_percent": 2.4}, "ground_state": {"method": "r²SCAN", "program": "dft", "energy_above_hull_meV_per_atom": 19, "magnetic_order": "none"}, "notes_on_the_results": {"notes": ["Every transition is moved up by 0.59 eV, which without the coupling would make the least direct gap 3.63 eV, as in HSE06. The coupling narrows r²SCAN's least direct gap by 0.44 eV, to 2.60 eV, which the shift makes 3.19 eV. It narrows r²SCAN's band gap by 0.43 eV, and the same change turns the 3.30 eV in HSE06 into 2.87 eV.", "The polarisations' onsets lie close together: their spread, from where one reaches 1 per μm to where all do, is 0.03 eV.", "Up to 10 eV, the mean ε₂, smoothed by 0.1 eV, has peaks of 5.8 at 5.2 eV and 5.6 at 7.4 eV.", "Sunlight (AM1.5G) offers 2.6 mA/cm² above the band gap of 2.87 eV, of which a film 500 nm thick on a mirror, with no reflection at its front, absorbs 1.0 by direct transitions. With only the radiative loss of a perfect absorber with that gap, a film's efficiency would be 2.4%. With so indirect a gap a real film also absorbs with a phonon's help, as silicon does, and could be far more efficient.", "Without the coupling, by the same functional and shift, absorption would reach 1 per μm at 3.71 eV, which is 0.41 eV above its band gap of 3.30 eV; the spread between polarisations would be 0.17 eV; the index at 589 nm would be 2.25; the Abbe number would be 18.1; a film's efficiency would be 0.5%.", "The remaining notes are on the crystal's structure and ground state.", "Without spin–orbit coupling, a wide gap in r²SCAN of an oxide of Bi is typically within about 10% of the measured edge of absorption."]}, "run_times": {"this_property": ["r²SCAN single point (10 atoms, 48 k-points): 9 s on 4 vCPUs (Intel Xeon).", "HSE06 single point with band energies (10 atoms, 48 k-points, bands at 1 k-point): 27 s on 16 vCPUs (Intel Xeon).", "r²SCAN+SOC single point with band energies (10 atoms, 48 k-points, with a search for the band edges over many further k-points): 31 s on 16 vCPUs (Intel Xeon).", "r²SCAN+SOC single point with independent-particle optics (10 atoms, 75 k-points, 4,800-point k-mesh for the optics, 176 bands): 18 min on 16 vCPUs (Intel Xeon).", "r²SCAN single point with independent-particle optics (10 atoms, 75 k-points, 4,800-point k-mesh for the optics, 88 bands): 4.7 min on 16 vCPUs (Intel Xeon).", "r²SCAN single point with independent-particle optics (10 atoms, 72 k-points, 88 bands, k·p interpolation between the k-points): 41 s on 4 vCPUs (Intel Xeon).", "Together these used 6.4 vCPU-hours."]}}